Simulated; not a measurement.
{"formula": "Bi2Sn2O7", "space_group": "Fd-3m", "property": "Seebeck coefficient against doping and temperature", "of": {"carriers": "holes"}, "method": {"name": "Boltzmann equation at a constant relaxation time, on r²SCAN's bands with spin–orbit coupling", "program": "The DFT code and BoltzTraP2 26.3.1"}, "notes": ["BoltzTraP2 interpolated the bands from 52 k-points that symmetry leaves distinct, and misses further points near the edges by about 1 meV.", "Each mass is that of one parabolic band with as many holes and the same conductivity or Seebeck coefficient.", "While one sign of carrier conducts, the coefficient depends on how the relaxation time changes with energy, and not on its length. The second set of values has scattering in proportion to the density of states, which in doped crystals missed measurements by more, nearly always falling short, and sometimes had the wrong sign.", "Doping only moves the Fermi level in the static crystal's bands, which is crude at 10²¹ per cm³. Phonon drag and polarons are left out, and whether the crystal can be so doped or so heated isn't calculated.", "The remaining notes are on the crystal's structure and ground state.", "A real form can lie above another if it is made at high pressure or temperature. DFT can also misrank two forms, as r²SCAN puts rutile above anatase, and hcp Co above bcc.", "With spin–orbit coupling a gap in r²SCAN is usually too narrow, so it needn't be nearer the real one than the gap without."], "caution": "Some of these results are doubtful; see the notes after them.", "values": {"net_doping_per_cm3": [1e+18, 1e+19, 1e+20, 1e+21], "seebeck_coefficient_microvolt_per_K": {"300 K": [811, 613, 414, 214], "600 K": [838, 640, 441, 239], "900 K": [845, 647, 448, 246]}, "seebeck_coefficient_with_scattering_by_density_of_states_microvolt_per_K": {"300 K": [830, 632, 434, 242], "600 K": [888, 690, 491, 292], "900 K": [894, 696, 497, 296]}, "conductivity_over_relaxation_time_1e18_per_ohm_m_s": {"300 K": [0.0053, 0.053, 0.53, 5.1], "600 K": [0.0043, 0.043, 0.43, 4.2], "900 K": [0.0037, 0.037, 0.37, 3.6]}, "fermi_level_below_the_valence_band_top_eV": {"300 K": [-0.2, -0.14, -0.08, -0.01], "600 K": [-0.43, -0.31, -0.19, -0.06], "900 K": [-0.66, -0.48, -0.3, -0.12]}, "conductivity_mass_in_electron_masses": {"300 K": [5.3, 5.3, 5.3, 5.5], "600 K": [6.5, 6.5, 6.5, 6.7], "900 K": [7.6, 7.6, 7.7, 7.9]}, "seebeck_mass_in_electron_masses": {"300 K": [12, 12, 12, 11], "600 K": [7.2, 7.2, 7.2, 6.7], "900 K": [5.1, 5.1, 5.0, 4.7]}, "highest_power_factor_over_relaxation_time_1e10_W_per_m_K2_s": {"300 K": 23, "600 K": 24, "900 K": 22}, "doping_at_that_power_factor_per_cm3": {"300 K": 1e+21, "600 K": 1e+21, "900 K": 1e+21}, "seebeck_coefficient_at_that_power_factor_microvolt_per_K": {"300 K": 214, "600 K": 239, "900 K": 246}, "gap_of_these_bands_eV": 2.69}, "structure": {"origin_choice": 2, "cell": {"a": 10.625}, "sites": [["Bi", "16c", 0, 0, 0], ["Sn", "16d", 0.5, 0.5, 0.5], ["O", "8a", 0.125, 0.125, 0.125], ["O", "48f", 0.4191, 0.125, 0.125]], "relaxed_in": "r²SCAN", "starting_structure": "a calculated one from the Materials Project"}, "ground_state": {"method": "r²SCAN", "program": "dft", "energy_above_hull_meV_per_atom": 22, "magnetic_order": "none"}, "notes_on_the_results": {"notes": ["The holes are so heavy that they may hop rather than move in bands, which the calculation assumes.", "The bands have a gap of 2.69 eV, against a gap of 3.14 eV without spin–orbit coupling.", "Within 0.3 eV of their top, the valence bands have maxima at X (3 valleys) and at X (one valley). Valleys with a barrier of under 15 meV between them count as one.", "The highest power factor is sought among the dopings of 10¹⁷ to 10²¹ per cm³ that give the coefficient the carriers' own sign, and leave the Fermi level within 0.5 eV of the gap. At 300, 600 and 900 K it is still rising at one of those limits.", "The remaining notes are on the crystal's structure and ground state.", "The crystal lies 22 meV per atom above another structure of this formula, one from OQMD in space group Cc.", "Without spin–orbit coupling, a wide gap in r²SCAN of an oxide of Bi is typically within about 10% of the measured edge of absorption."], "on_the_method": {"known_error": "In our only tests with gaps over 1 eV in r²SCAN, on three oxides and TiCoSb, whose gaps reach 2.2 eV, it fell short of all 14 measured coefficients, typically by a third."}}, "run_times": {"this_property": ["r²SCAN+SOC single point with band energies, 3 runs (22 atoms, 3×3×3 k-mesh): from 8 s (bands at 10 k-points) to 33 s (bands at 67 k-points) on 16 vCPUs (AMD EPYC), summing to 54 s.", "BoltzTraP2, band interpolation and Boltzmann transport (22 atoms, 17 bands, 52 irreducible k-points): 7 s on 4 vCPUs (AMD EPYC).", "BoltzTraP2, band interpolation and search for valleys (22 atoms, 17 bands, 52 irreducible k-points): 3 s on 4 vCPUs (AMD EPYC).", "Together these used 15 vCPU-minutes."]}}